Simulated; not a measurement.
{"formula": "Ba2Y2O5", "space_group": "C2/m", "property": "point defect", "of": {"defect": "Ba vacancy"}, "method": {"name": "HSE06 supercell at one k-point, with the atoms held where r²SCAN left them after a search in PBEsol, and corrected for its size", "program": "VASP 6.6.1, with our DFT code for the band gap and the permittivities, and pydefect 0.10.1 for the correction", "known_error": "This sort of defect wasn't checked systematically, but donors' levels deeper than 0.1 eV were 0.3 eV from measured ones on average, and anion vacancies' 0.5 eV; it binds localised holes less deeply than our study in r²SCAN, by up to 2 eV in the widest gaps."}, "notes": ["Charges from +2 to −2 were calculated, in a supercell of 72 atoms whose images lie 11.1 Å apart. There, at one mean-value k-point, away from Γ, VASP relaxed 35 defect structures with PBEsol, and then, with r²SCAN, the best at each charge that the defect held. A relaxation stops, often at its first step in the second functional, once it is predicted to gain under 4 meV more in the first or 8 meV in the second, and that gain is counted. One that runs out of steps may have up to 50 meV left. The size correction (after Kumagai and Oba) uses a static permittivity of 13.9 to 19.9 by axis.", "At a charge of 0 or above, the vacancy's holes can bond the anions around it in many ways. So further starting structures brought those anions together, or moved one towards the empty site. The most promising new structures, if any, were also relaxed in r²SCAN, and count where it finds them clearly lower. A still lower one isn't ruled out.", "Only the nearest neighbours are listed, so longer bonds may be left out.", "The remaining notes are on the crystal's structure and ground state.", "The gap in r²SCAN is typically 20 to 30% too narrow, by our tests."], "caution": "Some of these results are doubtful; see the notes after them.", "values": {"host_band_gap_eV": 4.35, "stable_charges": null, "transition_levels": [{"charges": "+2/0", "above_valence_band_eV": null, "below_conduction_band_eV": null}, {"charges": "0/-2", "above_valence_band_eV": 1.0, "below_conduction_band_eV": 3.35}]}, "structure": {"cell": {"a": 12.346, "b": 4.299, "c": 7.082, "beta": 123.71}, "sites": [["Ba", "4i", 0.3702, 0, 0.0214], ["Y", "4i", 0.1125, 0, 0.4132], ["O", "2a", 0, 0, 0], ["O", "4i", 0.1133, 0, 0.7265], ["O", "4i", 0.3442, 0, 0.6188]], "relaxed_in": "r²SCAN", "starting_structure": "a calculated one from the Alexandria database"}, "ground_state": {"method": "r²SCAN", "program": "our DFT code", "energy_above_hull_meV_per_atom": 56, "magnetic_order": "none"}, "notes_on_the_results": {"notes": ["VASP then ran HSE06 on four of the defect's structures and on the perfect cell, with the atoms held. Those are the states that were stable in r²SCAN or might become so, and the hybrid hasn't tested any other charge. The valence-band top is the perfect cell's highest level, moved by r²SCAN's step from its k-point to the true top, and the gap of 4.3 eV is HSE06's by our DFT code.", "As the Fermi level rises through the gap, the defect's charge seems to go from +2 to 0, then −2. (+2/0) isn't settled: at a charge of +1, its electron might trap itself in so polar a crystal, and no distortion that would trap it was calculated. Whatever that state's energy, the charges +2 and 0 cross 0.58 eV above the valence-band top and 3.77 eV below the conduction-band bottom. The charge of 0 may not be stable at all, since the state at a charge of +1 may lie lower. (0/−2) lies 1.00 eV above the valence-band top and 3.35 eV below the conduction-band bottom. It takes more than one electron at once (negative U), and there the charge −1 lies 0.13 eV higher.", "Counting from the valence-band top, the study from r²SCAN's energies, in the same gap, has (+2/0) unsettled at 0.50 eV; (0/−1) unsettled at 0.69 eV; (−1/−2) at 1.13 eV. That study's energy at a charge of −1 isn't plain r²SCAN's, whose self-interaction tends to spread a carrier. The trapped hole's energy is taken from its orbital, as calculated in the same structure without that carrier.", "At a charge of −2, its 7 nearest O (at first 2.66 to 2.99 Å away) move about 0.15 Å outwards. At a charge of 0, one O atom nearby moves 1.2 Å, and then has 1 O at 1.53 Å. At a charge of +2, one O atom nearby moves 1.3 Å, and then has 1 O at 1.52 Å, while one other O atom moves 1.3 Å, and 4 atoms have between them formed 2 O–O bonds of 1.52 Å.", "At a charge of 0, HSE06 leaves a force of 1.1 eV/Å, net of any in the perfect cell, on an atom, so that state might gain up to some tenths of an eV by relaxing. With self-interaction taken out, the study in r²SCAN traps a hole 1.13 eV from the valence-band top, at a charge of −1. Methods can differ by half an eV or more on such a carrier, even on one structure.", "HSE06 often makes so wide a gap too narrow, by a few tenths of an eV or, in the widest, by over 2 eV, so levels may lie further from one edge or both than is given, and one just inside the true gap may be missed.", "The remaining notes are on the crystal's structure and ground state.", "Another structure of this formula, one built by analogy in space group Pbam, lies 5 meV per atom below the crystal."]}, "run_times": {"this_property": ["Our DFT code, r²SCAN single point (9 atoms, 72 k-points): 7 s on 4 vCPUs (Intel Xeon Platinum 8488C).", "Our DFT code, HSE06 single point with band energies (9 atoms, 36 k-points, bands at 3 k-points): 29 s on 16 vCPUs (AMD EPYC).", "Our DFT code, r²SCAN single point with band energies (9 atoms, 135 k-points, bands at 4 k-points): 6 s on 4 vCPUs (AMD EPYC 9R45).", "Our DFT code, r²SCAN DFPT Γ-point phonons, permittivity and Born charges with their ground state (9 atoms, 72 k-points, further k-points of its own for the field's response): 19 s on 16 vCPUs (AMD EPYC).", "pydefect, finite-size charge corrections, 40 runs: 1 to 5 s each on 4 vCPUs, summing to 1.7 min.", "Its runs, timed or not, include those on the perfect crystal, and the semilocal search for the defect's structures."]}}